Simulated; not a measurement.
{"formula": "Y12Ni5Ga", "space_group": "Immm", "property": "optical response and colour of a metal", "method": {"name": "r²SCAN", "program": "dft", "known_error": "In our tests on 21 metals, its reflectance near 633 nm missed the measured one by 4 percentage points in the median, but by 19 to 28 in copper, TiN and AuAl₂, and in an earlier test by 38 in VN."}, "notes": ["The spectrum is that of independent particles, without local fields or spin–orbit coupling. The free electrons' damping isn't calculated, but taken as 0.1 eV. The transitions between bands are smeared by 0.1 eV, and their lifetimes, which would smooth peaks and dips, are left out.", "A reflectance is a flat surface's at normal incidence, and the colour is that of its mirror reflection in daylight. They and ε are means over polarisations. The film is free-standing and has that mean ε, and the sunlight is AM1.5G. The sphere is far smaller than the wavelength, and a value for a range is a mean over photon energy.", "The lowest plasmon is taken as the first energy at which ε₁ rises through zero with an ε₂ under 2, or under 5 if that zero is sharp. The strongest peak of energy loss can lie far higher. Over 8 eV ε₁ often grazes zero, so the plasmon can be many eV wide, and another zero could have counted. Its energy hasn't been tested against measurement."], "values": {"unscreened_plasma_energy_of_free_electrons_eV": 1.75, "least_unscreened_plasma_energy_over_polarisations_eV": 1.68, "polarisation_of_plasmon_and_onset": "none, as they are those of the mean ε", "lowest_plasmon_eV": 12.52, "interband_onset_eV": null, "reflectance_percent": {"450 nm": 51, "550 nm": 53, "633 nm": 54, "650 nm": 55}, "permittivity_at_633_nm": {"ε1": -2.3, "ε2": 18}, "interband_ε2": {"0.5 eV": 56, "0.75 eV": 44, "1 eV": 39, "1.25 eV": 30, "1.5 eV": 26, "2 eV": 17, "3 eV": 12, "5 eV": 5.5}, "plasmonic_quality_−ε1/ε2_at_633_nm": 0.13, "colour_CIELAB": {"L*": 78, "a*": 1, "b*": 2, "C*": 2}, "sunlight_absorbed_by_an_opaque_piece_percent": 43, "daylight_through_a_10_nm_film_percent": 27, "width_of_hyperbolic_range_eV": 0.0, "absorption_of_a_small_sphere_in_water_um2_per_um3": {"400 to 700 nm": 18, "700 to 1350 nm": 5.2}, "mean_interband_ε2_from_800_to_2500_nm": 38}, "structure": {"cell": {"a": 9.332, "b": 9.605, "c": 9.8}, "sites": [["Y", "8l", 0, 0.1901, 0.215], ["Y", "8m", 0.3033, 0, 0.326], ["Y", "8n", 0.2945, 0.1815, 0], ["Ni", "2a", 0, 0, 0], ["Ni", "4g", 0, 0.363, 0], ["Ni", "4j", 0.5, 0, 0.1238], ["Ga", "2c", 0.5, 0.5, 0]], "relaxed_in": "r²SCAN", "starting_structure": "a calculated one from the Alexandria database"}, "ground_state": {"method": "r²SCAN", "program": "dft", "energy_above_hull_meV_per_atom": 6, "magnetic_order": "none"}, "notes_on_the_results": {"notes": ["The free electrons' plasma energy is 1.75 eV (1.7 along a, 1.7 along b and 1.8 along c). The mean ε₁ first rises through zero at 0.36 eV, but with an ε₂ of 72 that is too damped to count as a plasmon. The lowest zero that is sharp, or has little loss, is the plasmon at 12.52 eV.", "The mean ε₂ of the transitions between bands is already over 1 at 0.3 eV, the lowest energy that is looked at, so no onset is given. A clear window, in which it stays under 1 just above the plasmon, is looked for only where the plasmon lies under 5 eV.", "At 633 nm, by axis, ε is −1.5 + 15i along a, 0.64 + 17i along b and −6.0 + 21i along c. Depending on the polarisation, it reflects 51% along a, 50% along b and 60% along c, a contrast of 10 points.", "The absorption of a small sphere of it in water has no strong, clear peak between 0.5 and 5 eV, but rises to 96 μm² per μm³ by 5 eV. The sphere's plasmon needs ε₁ near −3.5 and a small ε₂.", "From 0.90 eV to 1.50 eV, ε₁ is negative for one polarisation and positive for another, and that is the widest of several such stretches. But to count as hyperbolic it has to be larger in size than ε₂ in both, and no such range is 0.05 eV wide. Within that stretch it comes nearest at 1.18 eV, where ε is 7.9 + 34i along a, −7.5 + 33i along b and −3.7 + 33i along c."]}, "run_times": {"this_property": ["r²SCAN single point with independent-particle optics (18 atoms, 192 k-points, 326 bands, k·p interpolation between the k-points): 1.7 min on 16 vCPUs (AMD EPYC)."]}}